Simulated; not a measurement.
{"formula": "WSi2", "space_group": "I4/mmm", "property": "relaxed structure and ground state", "method": {"name": "r²SCAN+D4", "program": "dft", "in_general": "The crystal is relaxed with density functional theory in a plane-wave PAW code, using r²SCAN+D4, with spin. That is r²SCAN, a meta-GGA functional, with the D4 correction for dispersion forces. DFT starts from a learned potential's guess (PET-MAD or PET-OMat) where that lies near the starting structure, and from the starting structure too where the guess goes far. A few collinear magnetic orders are tried wherever a moment survives, and the relaxation keeps the starting symmetry unless such an order lowers it. All this is at 0 K, for perfectly ordered crystals, without zero-point energy, spin–orbit coupling or a Hubbard U. D4 adds an attraction between pairs of atoms, whose strength goes by their elements, their numbers of neighbours and their estimated charges, and a term for triples. For many elements the pairs' strength can change abruptly with the number of neighbours, which put steps of up to 40 meV per atom in the energies of their measured crystals as we scaled the cells. Such steps turned up with Be, Na, Mg, K, Ca, Cr, Mn, Fe, Co, Ni, Rb, Sr, Tc, Ru, Pd, In, Sn, Cs, Ba, Eu, Re, Os, Tl and Pb, though seldom with some of them. Smaller ones, of up to about 7 meV per atom, also turned up with some of the other elements, most often Mo and W."}, "values": {"volume_Å3_per_atom": 13.31, "density_g_per_cm3": 9.98, "formation_energy_eV_per_atom": -0.353, "band_gap_eV": 0.0, "magnetic_order": "none"}, "structure": {"cell": {"a": 3.202, "c": 7.786}, "sites": [["W", "2a", 0, 0, 0], ["Si", "4e", 0, 0, 0.3348]], "relaxed_in": "r²SCAN+D4", "starting_structure": "a measured one from the Crystallography Open Database", "before_relaxation": {"space_group": "I4/mmm", "cell": {"a": 3.214, "c": 7.83}, "sites": [["W", "2a", 0, 0, 0], ["Si", "4e", 0, 0, 0.3347]]}}, "measured": ["Measured at an unlisted temperature: a = 3.214 Å and c = 7.830 Å (Materials Research Society Symposia Proceedings 646 N4.3.1, 2001; COD 1532195). The relaxed volume is 1.3% smaller. In the measured cell, the relaxed fractional coordinates put every atom within 0.01 Å of its measured place."], "notes_on_the_results": {"notes": ["Relaxed WSi₂: space group I4/mmm, 3 atoms in the primitive cell, 13.31 Å³ per atom, 9.98 g/cm³", "Neighbours: W has 10 Si (8 at 2.60 and 2 at 2.61 Å) and 4 W at 3.20 Å. Si has 5 Si (1 at 2.57 and 4 at 2.62 Å) and 5 W (4 at 2.60 and 1 at 2.61 Å).", "Formation energy: −0.353 eV per atom, from bcc W (space group Im-3m) and Si (space group Fd-3m).", "Magnetism: no moments. No lower state came from starting with parallel spins.", "Band gap (r²SCAN+D4): none, so it is a metal. Its electrons could fill whole bands, but these overlap the next by at least 1.35 eV. The density of states at the Fermi level, averaged over about 0.1 eV, is 0.06 per eV per atom."]}, "run_times": {"this_calculation": ["r²SCAN+D4 single point, 4 runs (3 atoms): from 1 s (864 k-points, light settings) to 8 s (864 k-points, spin-polarised, light settings) on 4 vCPUs (AMD EPYC), summing to 18 s.", "r²SCAN+D4 relaxation (3 atoms, 972 k-points, 5 steps): 8 s on 4 vCPUs (AMD EPYC).", "r²SCAN+D4 relaxation (3 atoms, 5,400 k-points, 5 steps): 11 s on 16 vCPUs (Intel Xeon).", "r²SCAN+D4 single point with band energies (3 atoms, 1,125 k-points, bands at 399 k-points): 6 s on 4 vCPUs (AMD EPYC).", "Together these used 5.1 vCPU-minutes."]}}